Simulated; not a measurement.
{"formula": "K2Na2Sb2F10·3H2O", "space_group": "Cmcm", "property": "refractive index and optical absorption", "method": {"name": "r²SCAN by independent particles, moved to HSE06's gap, without excitons, local fields, phonons or spin–orbit coupling", "program": "dft", "known_error": "In our tests on 54 crystals with direct gaps over 1.2 eV, it missed the refractive index measured below the gap by 3% on average, while Abbe numbers were about a quarter too high, and absorption near the edge was often only half the measured."}, "notes": ["If p, d or f levels of Sb form a band edge, spin–orbit coupling mixes them, which can brighten a weak or forbidden transition, though not one that parity forbids, and can shrink the spread between polarisations.", "The onsets share the error of HSE06's gap. In our tests on 19 crystals other than halides to which it gave over 6 eV, HSE06 missed the measured gap, mostly an edge of absorption, by 0.65 eV on average, and was usually too narrow.", "Coordinates of k are in the reciprocal axes of the conventional cell.", "The remaining notes are on the crystal's structure and ground state.", "The gap in r²SCAN is typically 20 to 30% too narrow, by our tests."], "values": {"refractive_index_at_long_wavelengths": 1.52, "electronic_permittivity": 2.31, "refractive_index_at_589_nm": 1.54, "refractive_index_at_589_nm_by_polarisation": {"along a": 1.55, "along b": 1.54, "along c": 1.52}, "birefringence_at_long_wavelengths": 0.036, "birefringence_at_589_nm": 0.037, "abbe_number": 45, "onset_of_direct_absorption_at_1_per_μm_eV": 6.2, "onset_above_band_gap_eV": 0.14, "onset_of_direct_absorption_at_10_per_μm_eV": 6.31, "direct_absorption_at_589_nm_per_μm": 0, "efficiency_of_an_ideal_solar_cell_0.5_μm_thick_by_direct_absorption_percent": 0.0}, "structure": {"cell": {"a": 8.488, "b": 8.591, "c": 17.303}, "sites": [["K", "8e", 0.2379, 0, 0], ["Na", "8f", 0, 0.2598, 0.1164], ["Sb", "8f", 0, 0.259, 0.6319], ["O", "4c", 0, 0.3223, 0.25], ["O", "8g", 0.2376, 0.0152, 0.25], ["H", "8g", 0.0923, 0.3907, 0.25], ["H", "16h", 0.169, 0.0268, 0.2056], ["F", "8f", 0, 0.0055, 0.6282], ["F", "8f", 0, 0.2149, 0.5185], ["F", "8f", 0, 0.4826, 0.5893], ["F", "16h", 0.2384, 0.2527, 0.6033]], "relaxed_in": "r²SCAN", "starting_structure": "a measured one from the Crystallography Open Database"}, "ground_state": {"method": "r²SCAN", "program": "dft", "energy_above_hull_meV_per_atom": 0, "magnetic_order": "none"}, "notes_on_the_results": {"notes": ["Every transition is moved up by 0.83 eV, which makes the least direct gap 6.13 eV, as in HSE06. The band gap in HSE06 is 6.06 eV, and without phonons nothing is absorbed between the two.", "The transition across r²SCAN's least direct gap, at the zone-boundary point k = (0.5, 0.5, 0), is weak: its Kane energy 2|p|²/m is 0.14 eV, as a mean over polarisations (0.00 along a, 0.00 along b and 0.42 along c). That is summed over the 2 transitions within about 0.03 eV of the lowest. The first transition at that point whose mean Kane energy is 1 eV or more lies 0.59 eV higher.", "Some polarisation reaches 1 per μm at 6.15 eV, and at 6.64 eV all of them do, a spread of 0.50 eV. By axis, it is first reached at 6.64 eV along a, 6.63 eV along b and 6.15 eV along c.", "Up to 13 eV, the mean ε₂, smoothed by 0.1 eV, has 5 peaks, of which the lowest in energy and the most prominent are 3.3 at 6.8 eV, 2.7 at 7.4 eV, 3.1 at 7.8 eV and 1.9 at 11.1 eV.", "The remaining notes are on the crystal's structure and ground state.", "The crystal's relaxation began in space group P2_1/m with 50 atoms in the primitive cell, and ended within 0.03 Å of the higher symmetry of space group Cmcm."]}, "run_times": {"this_property": ["HSE06 single point with band energies (50 atoms, 12 k-points, bands at 7 k-points): 41 s on 32 vCPUs (AMD EPYC).", "r²SCAN single point with independent-particle optics (50 atoms, 30 k-points, 300 bands, k·p interpolation between the k-points): 87 s on 16 vCPUs (AMD EPYC).", "r²SCAN single point with independent-particle optics (50 atoms, 30 k-points, 1 k-point for the optics, 90 empty bands): 34 s on 16 vCPUs (AMD EPYC).", "Together these used 54 vCPU-minutes."]}}